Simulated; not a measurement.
{"material": "amorphous SiO₂/largely crystalline HfO₂ with an oxide layer of 75% Ba and 25% Ga", "family": "dipole layers between amorphous silica and largely crystalline hafnia", "design": {"dopant": "Ba", "codopant": "Ga", "share": 25}, "added_cations_1e14_per_cm2": {"Ba": 5.44, "Ga": 1.81}, "method": "Learned potentials made this structure. NEP89 quenched the two films, and PET-MAD relaxed them, and then, with every mass set to 25 u, melted the middle of the stack at 5000 K, held it at 3200 K for 4.5 ps, cooled it to 1400 K in 9 ps and then to 100 K, and relaxed it. r²SCAN at 500 eV (PAW, Γ point, dipole correction) then relaxed it for up to 12 steps, towards 0.12 eV/Å. Atoms tagged 0 stayed where the potentials put them, and those tagged 2 moved as one body. The undoped stacks' and crystalline oxides' values were calculated beforehand in the DFT code, with the same PAW files. A threshold shift is the vacuum step of a blank, which is the same stack with a layer of HfO₂, less this stack's.", "check_against_measurements": "This method missed its check: for six elements, differences between mean shifts were 0.32 V off, where 0.25 was allowed and predicting no change gives 0.44. That supports a large change's direction, and not its size. The other quantities are unchecked. No measured shift was compared for Ba. No measured shift was compared for Ga.", "limits": "There is no silicon channel, gate metal or fixed charge, and the layer was put at the interface by hand. The potentials have no explicit long-range electrostatics. PET-MAD's energies favour large dipoles more than r²SCAN's do, so it probably exaggerates differences between layers. The slab's free faces can set its gap. The melt's height is fixed by an assumed volume for each oxide, which the added thickness mostly repeats.", "note": "This is one small glass. Its step scatters from glass to glass by 0.6 to 1.2 V, depending on the layer, so only the mean of many is a prediction. A state's shares are as the DFT code divides it among the atoms, and another division would give other shares.", "zero_of_the_shifts": "The blank only adds HfO₂ to HfO₂, which should shift nothing, yet its vacuum step lies 0.26 ± 0.05 V from that of the stack with no layer, for an unknown cause. So the zero of these shifts is unsure by about that much, and those from the blank were mostly more negative than the measured ones.", "threshold_shift_of_all_cells_V": {"mean": -0.986, "standard_error": 0.088, "cells": 128, "mean_from_the_stack_with_no_layer": -0.721}, "r2SCAN": {"vacuum_step_hafnia_less_silica_eV": 1.614, "slab_gap_eV": 2.704, "highest_filled_state_shares": {"Si": 0.0, "O": 0.96, "Hf": 0.04, "Ba": 0.0, "Ga": 0.0}, "lowest_empty_state_shares": {"Si": 0.29, "O": 0.68, "Hf": 0.0, "Ba": 0.03, "Ga": 0.0}, "threshold_shift_V": -2.881, "largest_force_left_eV_per_angstrom": 0.184, "dopants": {"Ba": {"effective_coordination_number": 5.32, "oxygen_bond_angstrom": 2.7, "share_of_its_oxygens_on_Si": 0.77, "share_of_its_oxygens_on_Hf": 0.32}, "Ga": {"effective_coordination_number": 4.34, "oxygen_bond_angstrom": 1.907, "share_of_its_oxygens_on_Si": 0.38, "share_of_its_oxygens_on_Hf": 0.75}}, "Si_O_Si_bridges": 41, "oxygens_on_one_Si": 14, "O_O_bonds": 0}, "structure_from_the_learned_potentials": {"cell_angstrom": [10.5, 10.5, 29.0], "elements": "Si O Si O O O O O O Si O O Si O O O Si O O O Si O O O Si O O O O O Si O Si Si Si Si Si Si O O O O O Si Si O O O Si O O Si O Si Si O O Si O Si O O O O Si O O O O O Si O O O O Hf O O O O Hf O O Hf O Hf Hf O O O O O Hf O Hf O Hf O Hf Hf Hf O Hf O Hf O Hf O Hf O O Hf O O Hf O Hf O O O O O O Hf Hf Hf Hf O O O O Hf O O O O O O O O O Hf O O Ba O O Ba O Ga O Ba Ga O O Ba O O O Ba Ba", "tags": "11010110011110111000000011111010111100011100100100101001100110111001000112222112122212121111211211121212221122211211221112111221122222221111221211111111111111111", "positions_angstrom": [[8.332, 3.315, 11.722], [8.243, 2.766, 13.288], [9.562, 9.841, 6.464], [1.243, 5.642, 11.028], [8.583, 8.67, 5.856], [1.866, 3.481, 12.426], [7.824, 8.74, 15.928], [3.155, 3.699, 8.019], [9.185, 4.072, 5.759], [2.648, 6.444, 10.736], [1.25, 10.072, 9.852], [8.976, 1.712, 18.111], [7.062, 7.926, 9.731], [2.905, 9.26, 7.752], [5.484, 7.811, 10.2], [5.424, 3.351, 9.762], [2.624, 9.41, 9.415], [1.441, 1.63, 7.455], [7.373, 2.01, 5.938], [2.531, 6.176, 7.469], [7.741, 3.559, 6.39], [5.068, 5.57, 7.749], [2.299, 7.861, 5.528], [6.284, 1.317, 8.21], [8.613, 9.54, 14.766], [1.298, 3.122, 9.784], [7.817, 6.613, 10.269], [3.638, 6.682, 12.008], [9.05, 0.46, 11.842], [8.574, 0.166, 7.481], [7.617, 10.233, 11.923], [7.752, 3.458, 8.046], [5.019, 7.591, 11.787], [6.682, 2.702, 9.126], [4.569, 10.486, 11.657], [7.956, 3.749, 14.679], [7.122, 0.737, 6.954], [2.515, 6.272, 5.851], [0.587, 4.054, 7.474], [2.393, 7.852, 10.03], [6.183, 0.436, 11.558], [3.526, 5.422, 9.878], [2.121, 0.061, 5.55], [1.067, 1.28, 5.886], [7.676, 6.216, 11.88], [4.037, 5.784, 5.374], [10.129, 0.573, 5.551], [10.079, 9.345, 14.177], [3.575, 5.255, 8.303], [0.416, 9.106, 6.976], [3.849, 1.086, 12.529], [7.108, 8.424, 6.555], [8.937, 6.672, 12.671], [5.492, 5.781, 6.188], [1.964, 9.177, 6.426], [7.508, 9.701, 13.49], [7.765, 9.126, 10.644], [1.657, 3.068, 8.191], [7.347, 8.009, 8.114], [1.002, 3.984, 11.213], [9.916, 3.581, 11.414], [6.373, 9.893, 6.395], [4.649, 9.018, 12.426], [3.895, 10.131, 10.172], [9.652, 0.878, 16.811], [0.985, 2.749, 5.177], [1.237, 5.369, 5.303], [7.776, 2.45, 10.43], [6.233, 7.219, 5.922], [6.572, 4.59, 5.862], [0.334, 4.105, 5.874], [6.242, 6.802, 12.452], [0.328, 1.911, 16.408], [2.349, 8.118, 22.003], [0.586, 3.185, 23.818], [4.098, 7.005, 22.29], [5.844, 5.598, 21.804], [9.218, 7.275, 18.429], [4.13, 1.523, 20.156], [7.602, 0.378, 23.755], [5.885, 0.186, 19.599], [4.094, 3.189, 23.816], [0.592, 0.376, 23.761], [4.092, 1.754, 22.291], [9.574, 4.399, 17.784], [0.598, 7.002, 22.296], [9.346, 5.607, 19.686], [7.59, 3.188, 23.814], [9.348, 4.557, 14.883], [2.249, 4.081, 18.016], [0.518, 1.548, 20.024], [4.144, 9.498, 19.928], [9.34, 4.338, 23.391], [0.533, 9.489, 19.845], [5.987, 5.338, 19.72], [2.336, 0.341, 21.806], [0.69, 8.034, 18.27], [2.424, 6.759, 18.158], [9.271, 0.154, 19.672], [2.34, 4.337, 23.391], [2.354, 0.128, 19.644], [5.842, 2.869, 21.996], [0.703, 2.859, 18.432], [4.09, 5.629, 23.757], [0.588, 1.751, 22.289], [4.104, 8.437, 23.818], [7.345, 7.928, 17.752], [5.702, 6.684, 18.201], [5.843, 4.339, 23.385], [7.598, 8.438, 23.816], [5.848, 8.121, 21.994], [4.069, 8.045, 18.538], [0.676, 6.806, 20.054], [9.341, 5.598, 21.81], [2.352, 5.398, 19.676], [4.349, 3.411, 16.292], [9.351, 9.59, 23.387], [9.352, 8.119, 22.003], [4.061, 6.784, 20.187], [0.312, 6.855, 16.49], [7.833, 4.207, 19.699], [0.603, 8.434, 23.823], [6.061, 4.035, 18.067], [4.129, 2.839, 18.291], [5.738, 5.009, 16.192], [7.593, 1.754, 22.285], [5.851, 9.587, 23.386], [4.415, 6.288, 15.758], [7.684, 9.466, 19.206], [5.845, 0.345, 21.804], [7.589, 5.63, 23.763], [7.598, 7.004, 22.29], [4.095, 0.378, 23.76], [2.339, 2.866, 22.006], [9.346, 0.344, 21.8], [2.334, 5.593, 21.808], [7.532, 6.682, 20.203], [5.605, 9.202, 17.752], [4.137, 4.282, 19.746], [7.585, 6.076, 16.64], [0.592, 5.626, 23.768], [2.349, 9.587, 23.392], [7.565, 1.301, 20.237], [9.34, 2.872, 21.998], [5.728, 0.618, 15.762], [2.417, 9.253, 18.058], [8.705, 0.583, 15.492], [10.488, 8.333, 11.922], [2.409, 1.601, 18.245], [9.378, 5.738, 16.362], [7.567, 2.968, 16.074], [4.656, 3.524, 12.17], [7.88, 3.344, 17.979], [7.403, 4.613, 11.743], [0.559, 4.283, 19.897], [2.238, 5.305, 15.708], [10.018, 10.014, 17.597], [6.55, 4.506, 14.36], [5.605, 1.404, 18.048], [0.326, 1.57, 13.766], [9.907, 1.099, 9.567]]}, "structure_after_r2SCAN": {"cell_angstrom": [10.5, 10.5, 29.0], "elements": "Si O Si O O O O O O Si O O Si O O O Si O O O Si O O O Si O O O O O Si O Si Si Si Si Si Si O O O O O Si Si O O O Si O O Si O Si Si O O Si O Si O O O O Si O O O O O Si O O O O Hf O O O O Hf O O Hf O Hf Hf O O O O O Hf O Hf O Hf O Hf Hf Hf O Hf O Hf O Hf O Hf O O Hf O O Hf O Hf O O O O O O Hf Hf Hf Hf O O O O Hf O O O O O O O O O Hf O O Ba O O Ba O Ga O Ba Ga O O Ba O O O Ba Ba", "tags": "11010110011110111000000011111010111100011100100100101001100110111001000112222112122212121111211211121212221122211211221112111221122222221111221211111111111111111", "positions_angstrom": [[8.298, 3.223, 11.557], [8.065, 2.477, 12.961], [9.562, 9.841, 6.464], [1.184, 5.606, 10.966], [8.583, 8.67, 5.856], [1.819, 3.461, 12.394], [7.771, 8.369, 15.488], [3.155, 3.699, 8.019], [9.185, 4.072, 5.759], [2.58, 6.436, 10.699], [1.286, 10.108, 9.864], [8.876, 1.422, 17.531], [6.997, 7.965, 9.71], [2.905, 9.26, 7.752], [5.451, 7.723, 10.201], [5.397, 3.377, 9.709], [2.615, 9.376, 9.412], [1.441, 1.63, 7.455], [7.373, 2.01, 5.938], [2.531, 6.176, 7.469], [7.741, 3.559, 6.39], [5.068, 5.57, 7.749], [2.299, 7.861, 5.528], [6.284, 1.317, 8.21], [8.618, 9.16, 14.377], [1.324, 3.091, 9.771], [7.896, 6.809, 10.38], [3.53, 6.73, 11.964], [9.06, 0.373, 11.68], [8.574, 0.166, 7.481], [7.586, 10.237, 11.733], [7.752, 3.458, 8.046], [4.982, 7.503, 11.798], [6.646, 2.7, 9.095], [4.528, 10.406, 11.656], [7.838, 3.403, 14.348], [7.122, 0.737, 6.954], [2.515, 6.272, 5.851], [0.587, 4.054, 7.474], [2.292, 7.808, 9.929], [6.104, 0.483, 11.643], [3.498, 5.428, 9.869], [2.121, 0.061, 5.55], [1.067, 1.28, 5.886], [7.634, 6.127, 11.904], [4.037, 5.784, 5.374], [10.129, 0.573, 5.551], [10.122, 9.036, 13.834], [3.575, 5.255, 8.303], [0.416, 9.106, 6.976], [3.631, 0.903, 12.497], [7.108, 8.424, 6.555], [8.856, 6.523, 12.78], [5.492, 5.781, 6.188], [1.964, 9.177, 6.426], [7.557, 9.278, 13.052], [7.588, 9.355, 10.312], [1.657, 3.068, 8.191], [7.347, 8.009, 8.114], [0.953, 3.95, 11.181], [9.883, 3.512, 11.258], [6.373, 9.893, 6.395], [4.716, 8.956, 12.441], [3.929, 10.008, 10.157], [9.501, 0.613, 16.209], [0.985, 2.749, 5.177], [1.237, 5.369, 5.303], [7.748, 2.331, 10.296], [6.233, 7.219, 5.922], [6.572, 4.59, 5.862], [0.334, 4.105, 5.874], [6.146, 6.602, 12.409], [0.16, 1.645, 15.766], [2.121, 7.837, 21.308], [0.358, 2.904, 23.123], [3.87, 6.723, 21.594], [5.616, 5.317, 21.109], [9.075, 6.954, 17.794], [3.911, 1.231, 19.459], [7.374, 0.097, 23.06], [5.662, -0.107, 18.934], [3.866, 2.908, 23.121], [0.365, 0.094, 23.065], [3.864, 1.472, 21.596], [9.38, 4.1, 17.214], [0.37, 6.72, 21.601], [9.175, 5.283, 19.022], [7.362, 2.906, 23.119], [9.204, 4.248, 14.436], [2.002, 3.792, 17.355], [0.332, 1.243, 19.382], [3.918, 9.204, 19.28], [9.113, 4.056, 22.696], [0.332, 9.176, 19.198], [5.71, 4.991, 19.063], [2.109, 0.06, 21.111], [0.505, 7.749, 17.595], [2.227, 6.461, 17.458], [9.093, -0.161, 19.027], [2.112, 4.055, 22.696], [2.136, -0.157, 18.98], [5.614, 2.588, 21.301], [0.475, 2.582, 17.818], [3.863, 5.347, 23.062], [0.36, 1.47, 21.594], [3.876, 8.155, 23.123], [7.126, 7.503, 17.321], [5.326, 6.242, 17.424], [5.615, 4.057, 22.69], [7.37, 8.156, 23.12], [5.621, 7.84, 21.299], [3.827, 7.753, 17.905], [0.484, 6.504, 19.37], [9.113, 5.316, 21.115], [2.132, 5.104, 19.001], [4.087, 3.241, 15.649], [9.123, 9.308, 22.692], [9.124, 7.838, 21.307], [3.85, 6.474, 19.502], [0.111, 6.626, 15.819], [7.601, 3.947, 19.123], [0.375, 8.153, 23.128], [5.82, 3.619, 17.498], [3.883, 2.518, 17.616], [5.451, 4.819, 15.673], [7.366, 1.472, 21.59], [5.623, 9.305, 22.691], [4.214, 5.933, 14.784], [7.501, 9.187, 18.579], [5.618, 0.063, 21.109], [7.361, 5.349, 23.068], [7.37, 6.723, 21.595], [3.867, 0.097, 23.064], [2.111, 2.584, 21.311], [9.119, 0.063, 21.104], [2.106, 5.312, 21.113], [7.199, 6.468, 19.365], [5.441, 8.805, 17.163], [3.877, 3.963, 19.083], [7.382, 5.742, 16.131], [0.364, 5.345, 23.073], [2.122, 9.306, 22.696], [7.319, 1.06, 19.504], [9.112, 2.59, 21.302], [5.73, 0.028, 15.162], [2.219, 8.974, 17.388], [8.55, 0.249, 14.933], [10.212, 8.123, 11.554], [2.163, 1.3, 17.565], [9.179, 5.514, 15.811], [7.459, 2.534, 15.645], [4.627, 3.477, 12.247], [7.644, 2.978, 17.494], [7.447, 4.569, 11.478], [0.355, 3.982, 19.292], [1.957, 5.014, 15.046], [9.905, 9.741, 16.954], [6.455, 4.191, 13.983], [5.285, 1.011, 17.325], [0.819, 1.022, 13.423], [9.92, 1.108, 9.523]]}, "run_times": ["melt and quench of 2 cells with the learned potential PET-MAD, 64 runs (161 atoms): 2,061 to 5,702 s each on 4 vCPUs (AMD EPYC, Intel Xeon).", "r²SCAN relaxation, 128 runs (161 atoms): 118 to 1,322 s each on 16 vCPUs (AMD EPYC, Intel Xeon).", "HSE06 single point, 4 runs (161 atoms): 533 to 965 s each on 16 vCPUs (AMD EPYC, Intel Xeon)."]}